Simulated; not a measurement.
{"formula": "La2ScP3", "space_group": "P-3m1", "property": "Bader charges", "method": {"name": "r²SCAN, with Bader's analysis of the density", "program": "our DFT code", "known_error": "In our tests on over 100 crystals, our DFT code's and VASP's mean charges of an element differed by 0.01 e in the median, and by about 0.3 e at most, in perchlorates, where our DFT code's match a calculation with all the electrons."}, "notes": ["A Bader charge is not an oxidation state: in a salt it's usually smaller, and in an alloy it also counts how the atoms share the space.", "Our own script averages the atoms' charges, and gives any maximum of the density on a bond between two like atoms of a non-metal or metalloid to those atoms.", "Electrons between the atoms, as in an electride, count as an atom's unless the density has a maximum there."], "values": {"mean_charges_e": {"La": 1.69, "Sc": 1.74, "P": -1.71}, "mean_basin_volumes_Å3": {"La": 21.8, "Sc": 11.6, "P": 31.1}}, "structure": {"cell": {"a": 4.125, "c": 10.064}, "sites": [["La", "2d", "1/3", "2/3", 0.3202], ["Sc", "1a", 0, 0, 0], ["P", "1b", 0, 0, 0.5], ["P", "2d", "1/3", "2/3", 0.8583]], "relaxed_in": "r²SCAN", "starting_structure": "a calculated one from the Open Quantum Materials Database"}, "ground_state": {"method": "r²SCAN", "program": "our DFT code", "energy_above_hull_meV_per_atom": 64, "magnetic_order": "none"}, "run_times": {"this_property": ["Our DFT code, r²SCAN single point with Bader charges (6 atoms, 576 k-points): 13 s on 4 vCPUs (AMD EPYC)."]}}